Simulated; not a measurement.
{"formula": "DyZnPO", "space_group": "R-3m", "property": "band gap", "method": {"name": "HSE06, without phonons or spin–orbit coupling", "program": "our DFT code", "known_error": "In our tests on six semiconductors with 4f electrons in the core, HSE06's gap was narrower than the measured one, mostly an edge of absorption, by 0.35 eV on average and by up to 0.6."}, "notes": ["Real 4f levels can lie within the gap, and absorb light below it.", "Coordinates of k are in the reciprocal axes of the conventional cell.", "The remaining notes are on the crystal's structure and ground state.", "Dy is calculated as trivalent, with its 4f electrons held in the core, so their moment and levels are left out. Its PAW file is pslibrary's, regenerated with an added f projector that was set by agreement with VASP."], "caution": "The crystal's structure or ground state is in some doubt; see the notes after the results.", "structure": {"cell": {"a": 3.869, "c": 30.236}, "sites": [["Dy", "6c", 0, 0, 0.1203], ["Zn", "6c", 0, 0, 0.3037], ["P", "6c", 0, 0, 0.3879], ["O", "6c", 0, 0, 0.1945]], "relaxed_in": "r²SCAN", "starting_structure": "a calculated one from the Materials Project"}, "values": {"band_gap_eV": 1.97, "gap_type": "indirect", "valence_top_at": "zone-boundary point k = (0, 0, 1.5)", "conduction_bottom_at": "Γ", "least_direct_gap_eV": 2.03, "least_direct_gap_at": "Γ"}, "ground_state": {"method": "r²SCAN", "program": "our DFT code", "energy_above_hull_meV_per_atom": 0, "band_gap_eV": 1.52, "magnetic_order_without_4f_moments": "none"}, "notes_on_the_results": {"notes": ["The remaining notes are on the crystal's structure and ground state.", "Learned potentials relaxed some other structures of this formula and put them higher, and DFT didn't calculate them, so one may still be lower."]}, "run_times": {"this_property": ["Our DFT code, HSE06 single point with band energies (8 atoms, 100 k-points, bands at 3 k-points): 48 s on 16 vCPUs (AMD EPYC)."]}}